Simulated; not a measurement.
{"formula": "SrNi2BiSb", "space_group": "P2_1/m", "property": "orbital make-up of the electronic states", "method": {"name": "r²SCAN, with Löwdin's projections of the states", "program": "our DFT code", "known_error": "In our tests on 61 crystals, our DFT code and VASP agreed within 0.05 eV on a centre and 1 point on a share nine times in ten, but another choice of orbitals often changes a share by 10 to 60% of itself, and typically moves a centre by 0.1 eV, or by 0.3 for an early metal's d and 0.7 for a metal's p."}, "notes": ["Our DFT code projects the states on free atoms' orbitals, made orthogonal by Löwdin's method, and our own script averages over energy, so counts and shares are approximate.", "A shell's centre is the mean energy of the middle 80% of its filled states, over all its element's atoms, and its marks are the means around their 10% and 90% points. Its count includes its share of the bonds, so a formally empty shell has one too.", "Energies are from the Fermi level, and states are counted down to −12 eV, or −17 for Bi 6s, Bi 6p, Sb 5s and Sb 5p. A shell may have gaps between its marks, so its centre is a mean and needn't be a level. Weight in a distant band can pull a mark far out, and the centre too.", "Densities of states are of both spins, and are converged to about 5%, except beside narrow peaks and in dips. Those at the Fermi level are averaged over about 0.1 eV, so beside a steep edge they take in its tail.", "The rest of the states lies in shells that aren't named, such as most elements' outer s, or in no orbital, as between the atoms. Most metals' empty p shells aren't projected on, so their neighbours' counts and shares take in part of that weight.", "The empty d shell of Sr is projected on for the shares, and not for the counts.", "The d shell of Sr is wide enough to take in part of the neighbours' states, so its weight at the Fermi level can be too high.", "These states are calculated without spin–orbit coupling, which would split Bi 6p and Sb 5p."], "values": {"filled_shells": {"Ni 3d": {"electrons_per_atom": 9.0, "centre_eV": -1.59, "lower_mark_eV": -2.9, "upper_mark_eV": -0.7}, "Bi 6s": {"electrons_per_atom": 1.8, "centre_eV": -11.32, "lower_mark_eV": -13.1, "upper_mark_eV": -5.7}, "Bi 6p": {"electrons_per_atom": 3.6, "centre_eV": -3.45, "lower_mark_eV": null, "upper_mark_eV": -0.9}, "Sb 5s": {"electrons_per_atom": 1.7, "centre_eV": -9.93, "lower_mark_eV": -10.7, "upper_mark_eV": -7.0}, "Sb 5p": {"electrons_per_atom": 4.1, "centre_eV": -3.36, "lower_mark_eV": -5.0, "upper_mark_eV": -0.9}}, "states_at_the_fermi_level_per_eV_per_atom": 0.55, "mean_states_per_eV_per_atom_in_ranges_from_the_fermi_level": {"−1.5 to 0 eV": 1.32, "−0.3 to 0 eV": 0.65, "0 to 0.3 eV": 0.51, "0 to 1.5 eV": 0.36}, "shares_at_the_fermi_level_percent": {"Ni 3d": 48, "Sb 5p": 17, "Sr 4d": 13, "Bi 6p": 12, "Bi 6s": 2, "Sb 5s": 1, "the rest": 7}, "states_at_the_fermi_level_per_eV_per_atom_of_its_element": {"Sr 4d": 0.35, "Ni 3d": 0.67, "Bi 6s": 0.055, "Bi 6p": 0.34, "Sb 5s": 0.025, "Sb 5p": 0.47}}, "structure": {"cell": {"a": 4.597, "b": 4.568, "c": 10.307, "beta": 90.74}, "sites": [["Sr", "2e", 0.2476, 0.25, 0.2332], ["Ni", "2e", 0.2517, 0.25, 0.6355], ["Ni", "2e", 0.7776, 0.25, 0.0001], ["Bi", "2e", 0.7497, 0.25, 0.5005], ["Sb", "2e", 0.2644, 0.25, 0.8807]], "relaxed_in": "r²SCAN", "starting_structure": "a calculated one, made by putting other elements into a structure from the Materials Project or the Crystallography Open Database and relaxing it with the learned potential PET-OMat"}, "ground_state": {"method": "r²SCAN", "program": "our DFT code", "energy_above_hull_meV_per_atom": 60, "magnetic_order": "none"}, "notes_on_the_results": {"notes": ["Part of Bi 6p lies far down, among the s bands, which pull its lower mark down to −6.6 eV, so that isn't given as a value.", "Within 1.5 eV of the Fermi level the density of states, per eV and atom and averaged over about 0.1 eV, is highest (4.00) at the lower end of that range. Within 1.5 eV of the Fermi level it is lowest (0.17) at the upper end of that range."]}, "run_times": {"this_property": ["Our DFT code, r²SCAN single point with density of states, 2 runs (10 atoms, 256 k-points, 1,470-point k-mesh for the density of states): 52 to 53 s each on 16 vCPUs.", "Of these, the runs added for the analysis of the shells (methods run: r²SCAN) used 14 vCPU-minutes.", "Of these, the runs added for the analysis of the Fermi level (methods run: r²SCAN) used 14 vCPU-minutes.", "A calculation may also rest on runs that weren't added for it."]}}